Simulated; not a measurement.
{"formula": "LiMnAs2O7", "space_group": "P1", "property": "refractive index and optical absorption", "method": {"name": "r²SCAN+U by independent particles, moved to HSE06's gap, without excitons, local fields, phonons or spin–orbit coupling", "program": "dft", "known_error": "We have no test on magnets, and in our tests on 54 other crystals with direct gaps over 1.2 eV, it missed the refractive index measured below the gap by 3% on average."}, "notes": ["The onsets share the error of HSE06's gap. In our tests on 44 magnetic insulators of 3d metals, HSE06 missed the measured gap, mostly an edge of absorption, by 0.7 eV on average, and was usually too wide.", "The remaining notes are on the crystal's structure and ground state.", "In our tests on oxides, the gap in r²SCAN with a U missed measured ones by 0.5 eV on average, and was about as often too wide as too narrow.", "r²SCAN+U can choose the wrong magnetic order, or give one to a crystal that really has none."], "caution": "Some of these results are doubtful; see the notes after them.", "structure": {"cell": {"a": 4.731, "b": 5.205, "c": 5.475, "alpha": 103.83, "beta": 95.24, "gamma": 99.9}, "sites": [["Li", "1a", 0, 0, 0], ["Mn", "1a", 0.0242, 0.3341, 0.5841], ["As", "1a", 0.4382, 0.8825, 0.4538], ["As", "1a", 0.625, 0.436, 0.0152], ["O", "1a", 0.2094, 0.0641, 0.3595], ["O", "1a", 0.3069, 0.6413, 0.5863], ["O", "1a", 0.3055, 0.2428, 0.8767], ["O", "1a", 0.548, 0.7498, 0.1644], ["O", "1a", 0.7524, 0.0463, 0.6428], ["O", "1a", 0.8036, 0.307, 0.2157], ["O", "1a", 0.8525, 0.5695, 0.832]], "relaxed_in": "r²SCAN+U (U = 1.7 eV on Mn)", "starting_structure": "a calculated one from the Alexandria database"}, "values": {"refractive_index_at_long_wavelengths": 1.85, "electronic_permittivity": 3.44, "refractive_index_at_589_nm": 1.9, "refractive_index_at_589_nm_by_polarisation": {"at 31° from c": 1.83, "at 43° from b": 1.89, "at 50° from a": 1.97}, "birefringence_at_long_wavelengths": 0.105, "birefringence_at_589_nm": 0.14, "abbe_number": 21, "onset_of_direct_absorption_at_1_per_μm_eV": 3.04, "onset_above_band_gap_eV": 0.21, "onset_of_direct_absorption_at_10_per_μm_eV": 4.49, "direct_absorption_at_589_nm_per_μm": 0, "efficiency_of_an_ideal_solar_cell_0.5_μm_thick_by_direct_absorption_percent": 3.3}, "ground_state": {"method": "r²SCAN+U", "program": "dft", "energy_above_hull_meV_per_atom": 14, "magnetic_order": "antiferromagnetic"}, "notes_on_the_results": {"notes": ["Every transition is moved up by 1.54 eV, which makes the least direct gap 3.02 eV, as in HSE06. The band gap in HSE06 is 2.83 eV, and without phonons nothing is absorbed between the two.", "The transition across r²SCAN+U's least direct gap is forbidden or nearly so: its Kane energy 2|p|²/m is under 0.01 eV. No transition at that point up to 3.0 eV higher has a mean Kane energy of 1 eV.", "Some polarisation reaches 1 per μm at 3.02 eV, but from 3.68 to 3.89 eV none does, and only at 4.38 eV do they all. The first polarisation lies at 49° from a and the last at 33° from c, 87° apart. In between, the strongest absorption falls back to 0.11 per μm, at 3.74 eV.", "Up to 10 eV, the mean ε₂, smoothed by 0.1 eV, has peaks of 0.59 at 3.2 eV, 1.2 at 5.2 eV and 2.9 at 7.6 eV.", "Sunlight (AM1.5G) offers 2.9 mA/cm² above the band gap of 2.83 eV, of which a film 500 nm thick on a mirror, with no reflection at its front, absorbs 1.4 by direct transitions. With only the radiative loss of a perfect absorber with that gap, a film's efficiency would be 3.3%. That is as uncertain as the absorption near the edge.", "The shift exceeds the gap that it corrects, so the strength of the absorption near the edge is uncertain. Where that absorption is strong, the index is uncertain too, even at long wavelengths. In a magnet one shift for all transitions is crude, and those within an ion's own shell, which colour many such crystals, are missing.", "A weaker band lies below the main absorption, and the onset at 1 per μm may be either's."]}, "run_times": {"this_property": ["HSE06 single point with band energies (22 atoms, 32 k-points, bands at 10 k-points, spin-polarised): 2.0 min on 16 vCPUs (Intel Xeon).", "r²SCAN+U single point with independent-particle optics (22 atoms, 168 k-points, 84-point k-mesh for the optics, 159 bands, k·p interpolation between the k-points, spin-polarised): 3.1 min on 16 vCPUs (Intel Xeon).", "r²SCAN+U single point with independent-particle optics (22 atoms, 168 k-points, 1 k-point for the optics, 38 empty bands, spin-polarised): 1.7 min on 16 vCPUs (Intel Xeon).", "Together these used 1.8 vCPU-hours."]}}